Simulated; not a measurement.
{"series": "Ions by the loss of X from Zn(hmds)X, in the gas", "what_changes": "the ligand X", "about": "These values are gathered from the members' own records, and the series may have further members that aren't given here. A pair of members is compared in the methods that have both. The methods disagree on it if two put it in opposite orders, each by more than any stated margin, and it's otherwise too close to tell if one is within that margin. Signs are counted likewise. A percentage is null where the mean size is within the margin. Agreement between methods doesn't show that they're right.", "quantities": [{"quantity": "the threshold at 0 K of dissociative attachment, with the electron on what is lost, in eV", "methods_and_checks": ["A threshold is the least energy that an electron has to bring for the parts at rest, with no barrier or resonance calculated, and a negative one means that the step gives out energy. Single points in PySCF, in a triple-zeta basis with diffuse functions (quadruple zeta for CCSD(T)), on ωB97X-D3(BJ) structures, with a shared spin–orbit shift and, unless the value is vertical, zero-point energy. A member may never have been made. Each ion has the lowest form that any start reached. Other isomers weren't searched for, and may lie lower. Thresholds of attachment aren't checked against measurements."], "members": [{"member": "e⁻ + ZnH(hmds) → Zn(hmds) + H⁻ (X = H)", "ωB97M-V": 2.76, "PBE0-D3(BJ)": 2.77, "r²SCAN-D4": 2.75, "B2GP-PLYP-D3(BJ)": 2.89}, {"member": "e⁻ + ZnMe(hmds) → Zn(hmds) + CH3⁻ (X = Me)", "ωB97M-V": 3.25, "PBE0-D3(BJ)": 3.26, "r²SCAN-D4": 3.2, "B2GP-PLYP-D3(BJ)": 3.25}, {"member": "e⁻ + ZnCl(hmds) → Zn(hmds) + Cl⁻ (X = Cl)", "ωB97M-V": 1.06, "PBE0-D3(BJ)": 1.06, "r²SCAN-D4": 1.03, "B2GP-PLYP-D3(BJ)": 1.06}], "agreement": {"margin": 0.05, "all methods": {"on_each_member's_sign": {"agree": 3, "disagree": 0}, "on_each_pair's_order": {"agree": 3, "disagree": 0}}, "PBE0-D3(BJ) against ωB97M-V": {"on_each_member's_sign": {"agree": 3, "disagree": 0}, "on_each_pair's_order": {"agree": 3, "disagree": 0}, "mean_difference": 0.00667, "mean_absolute_difference_as_percent_of_the_mean_size": 0.3, "mean_absolute_difference_in_changes_between_members_as_percent_of_their_mean_size": 0.5}, "r²SCAN-D4 against ωB97M-V": {"on_each_member's_sign": {"agree": 3, "disagree": 0}, "on_each_pair's_order": {"agree": 3, "disagree": 0}, "mean_difference": -0.03, "mean_absolute_difference_as_percent_of_the_mean_size": 1.3, "mean_absolute_difference_in_changes_between_members_as_percent_of_their_mean_size": 1.8}, "B2GP-PLYP-D3(BJ) against ωB97M-V": {"on_each_member's_sign": {"agree": 3, "disagree": 0}, "on_each_pair's_order": {"agree": 3, "disagree": 0}, "mean_difference": 0.0433, "mean_absolute_difference_as_percent_of_the_mean_size": 1.8, "mean_absolute_difference_in_changes_between_members_as_percent_of_their_mean_size": 5.9}}}, {"quantity": "the threshold at 0 K of dissociative ionisation, in eV", "methods_and_checks": ["A threshold is the least energy that an electron has to bring for the parts at rest, with no barrier or resonance calculated, and a negative one means that the step gives out energy. Single points in PySCF, in a triple-zeta basis with diffuse functions (quadruple zeta for CCSD(T)), on ωB97X-D3(BJ) structures, with a shared spin–orbit shift and, unless the value is vertical, zero-point energy. A member may never have been made. Each ion has the lowest form that any start reached. Other isomers weren't searched for, and may lie lower. The check that follows covers only the members that are marked as within it. On 16 measured thresholds of dissociative ionisation (of halomethanes, three hydrides and three carbonyls), ωB97M-V is off by a mean of 0.25 eV (2.1%), which passes the limit of 3% that was set beforehand, as do its trends."], "members": [{"member": "e⁻ + ZnH(hmds) → Zn(hmds)⁺ + H + 2 e⁻ (X = H)", "ωB97M-V": 10.82, "PBE0-D3(BJ)": 10.59, "r²SCAN-D4": 10.71, "B2GP-PLYP-D3(BJ)": 10.74}, {"member": "e⁻ + ZnMe(hmds) → Zn(hmds)⁺ + CH3 + 2 e⁻ (X = Me)", "ωB97M-V": 10.61, "PBE0-D3(BJ)": 10.42, "r²SCAN-D4": 10.36, "B2GP-PLYP-D3(BJ)": 10.54}, {"member": "e⁻ + ZnCl(hmds) → Zn(hmds)⁺ + Cl + 2 e⁻ (X = Cl)", "ωB97M-V": 11.95, "PBE0-D3(BJ)": 11.81, "r²SCAN-D4": 11.89, "B2GP-PLYP-D3(BJ)": 11.91}], "agreement": {"margin": 0.05, "all methods": {"on_each_member's_sign": {"agree": 3, "disagree": 0}, "on_each_pair's_order": {"agree": 3, "disagree": 0}}, "PBE0-D3(BJ) against ωB97M-V": {"on_each_member's_sign": {"agree": 3, "disagree": 0}, "on_each_pair's_order": {"agree": 3, "disagree": 0}, "mean_difference": -0.187, "mean_absolute_difference_as_percent_of_the_mean_size": 1.7, "mean_absolute_difference_in_changes_between_members_as_percent_of_their_mean_size": 6.7}, "r²SCAN-D4 against ωB97M-V": {"on_each_member's_sign": {"agree": 3, "disagree": 0}, "on_each_pair's_order": {"agree": 3, "disagree": 0}, "mean_difference": -0.14, "mean_absolute_difference_as_percent_of_the_mean_size": 1.3, "mean_absolute_difference_in_changes_between_members_as_percent_of_their_mean_size": 14.2}, "B2GP-PLYP-D3(BJ) against ωB97M-V": {"on_each_member's_sign": {"agree": 3, "disagree": 0}, "on_each_pair's_order": {"agree": 3, "disagree": 0}, "mean_difference": -0.0633, "mean_absolute_difference_as_percent_of_the_mean_size": 0.6, "mean_absolute_difference_in_changes_between_members_as_percent_of_their_mean_size": 3.0}}}, {"quantity": "the threshold at 0 K of dissociative attachment, with the electron on what remains, in eV", "methods_and_checks": ["A threshold is the least energy that an electron has to bring for the parts at rest, with no barrier or resonance calculated, and a negative one means that the step gives out energy. Single points in PySCF, in a triple-zeta basis with diffuse functions (quadruple zeta for CCSD(T)), on ωB97X-D3(BJ) structures, with a shared spin–orbit shift and, unless the value is vertical, zero-point energy. A member may never have been made. Each ion has the lowest form that any start reached. Other isomers weren't searched for, and may lie lower. Thresholds of attachment aren't checked against measurements."], "members": [{"member": "e⁻ + ZnH(hmds) → Zn(hmds)⁻ + H (X = H)", "ωB97M-V": 1.72, "PBE0-D3(BJ)": 1.64, "r²SCAN-D4": 1.74, "B2GP-PLYP-D3(BJ)": 1.65}, {"member": "e⁻ + ZnMe(hmds) → Zn(hmds)⁻ + CH3 (X = Me)", "ωB97M-V": 1.5, "PBE0-D3(BJ)": 1.48, "r²SCAN-D4": 1.39, "B2GP-PLYP-D3(BJ)": 1.45}, {"member": "e⁻ + ZnCl(hmds) → Zn(hmds)⁻ + Cl (X = Cl)", "ωB97M-V": 2.84, "PBE0-D3(BJ)": 2.87, "r²SCAN-D4": 2.92, "B2GP-PLYP-D3(BJ)": 2.82}], "agreement": {"margin": 0.05, "all methods": {"on_each_member's_sign": {"agree": 3, "disagree": 0}, "on_each_pair's_order": {"agree": 3, "disagree": 0}}, "PBE0-D3(BJ) against ωB97M-V": {"on_each_member's_sign": {"agree": 3, "disagree": 0}, "on_each_pair's_order": {"agree": 3, "disagree": 0}, "mean_difference": -0.0233, "mean_absolute_difference_as_percent_of_the_mean_size": 2.1, "mean_absolute_difference_in_changes_between_members_as_percent_of_their_mean_size": 8.2}, "r²SCAN-D4 against ωB97M-V": {"on_each_member's_sign": {"agree": 3, "disagree": 0}, "on_each_pair's_order": {"agree": 3, "disagree": 0}, "mean_difference": -0.00333, "mean_absolute_difference_as_percent_of_the_mean_size": 3.5, "mean_absolute_difference_in_changes_between_members_as_percent_of_their_mean_size": 14.2}, "B2GP-PLYP-D3(BJ) against ωB97M-V": {"on_each_member's_sign": {"agree": 3, "disagree": 0}, "on_each_pair's_order": {"agree": 3, "disagree": 0}, "mean_difference": -0.0467, "mean_absolute_difference_as_percent_of_the_mean_size": 2.3, "mean_absolute_difference_in_changes_between_members_as_percent_of_their_mean_size": 3.7}}}]}